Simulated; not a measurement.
{"formula": "CsRbHgF6", "space_group": "P3m1", "property": "magnetic ground state among collinear orders", "method": {"name": "r²SCAN", "program": "dft", "known_error": "On insulators without a U in our tests, it told rightly whether a magnet has a net moment or is an antiferromagnet in 124 of 135, missed measured ordered moments by 0.4 μB on average, and gave an order to 9 of 22 that really have none. Its competing phases and elements may have used any of our builds. Put on one zero, their energies agreed within 0.13 meV per atom in nine of ten, but about one magnetic run in fifty ended in another state."}, "notes": ["The moments are spins alone, and a site's is that within a sphere whose radius is about 0.4 of its atom's shortest bond.", "A label such as F1 counts that element's sites, in the structure's order.", "The values with spin–orbit coupling rest on a further run, with no atom moved and the spins started along c. All the others leave it out.", "The gap of a halide in r²SCAN is typically 25 to 35% too narrow, by our tests."], "caution": "Some of these results are doubtful; see the notes after them.", "values": {"magnetic_order": "antiferromagnetic", "kind_of_order_is_decided_in_this_method": true, "net_moment_μB_per_formula_unit": 0.0, "site_moments_μB": {"Hg": [0.57, -0.57], "F1": [0.23, -0.23], "F2": [0.24, -0.24]}, "with_spin_orbit": {"sizes_of_spin_moments_μB": {"Hg": 0.57, "F": 0.23}}, "without_it_on_the_same_k_points": {"sizes_of_spin_moments_μB": {"Hg": 0.57, "F": 0.23}}, "list_of_orders": [{"order": "the ground state's order (spins opposed in all of the Hg–Hg pairs at 4.91 Å and 2/3 at 6.24 Å)", "energy_meV_per_magnetic_atom": -2.5}, {"order": "spins opposed in none of the Hg–Hg pairs at 4.91 Å and 2/3 at 6.24 Å", "energy_meV_per_magnetic_atom": -2.4}, {"order": "parallel spins", "energy_meV_per_magnetic_atom": 0}, {"order": "spins opposed in all of the Hg–Hg pairs at 4.91 Å and none at 6.24 Å", "energy_meV_per_magnetic_atom": 0.4}]}, "structure": {"cell": {"a": 6.241, "c": 4.905}, "sites": [["Cs", "1a", 0, 0, 0], ["Rb", "1b", "1/3", "2/3", 0.4285], ["Hg", "1c", "2/3", "1/3", 0.7125], ["F", "3d", 0.5017, 0.4983, 0.9326], ["F", "3d", 0.828, 0.172, 0.4818]], "relaxed_in": "r²SCAN", "starting_structure": "a calculated one from the Alexandria database"}, "ground_state": {"method": "r²SCAN", "program": "dft", "energy_above_hull_meV_per_atom": 2}, "notes_on_the_results": {"notes": ["By their coarse meshes of k-points, the list's energies can be several meV off.", "Spins are opposed in all of the Hg–Hg pairs at 4.91 Å and in 2/3 at 6.24 Å. The spins form alternating (011) layers, 3.6 Å apart.", "This is the lowest state found from five collinear starts. The list's distances and energies, per Hg, are from rougher runs with fewer k-points, on the structure relaxed from parallel spins. With the full k-points, and relaxed only where that promised a gain, this state lies 2.5 meV per Hg below parallel spins. Relaxing this order promised next to no gain, so its structure is the one to which the parallel start relaxed. The list leaves out the state without moments, which lies at +569."]}}